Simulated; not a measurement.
{"formula": "K2PbP4O12", "space_group": "I-4", "property": "refractive index and optical absorption", "method": {"name": "r²SCAN by independent particles, moved to HSE06's gap, without excitons, local fields, phonons or spin–orbit coupling", "program": "dft", "known_error": "In our tests on 54 crystals with direct gaps over 1.2 eV, it missed the refractive index measured below the gap by 3% on average, while Abbe numbers were about a quarter too high, and absorption near the edge was often only half the measured."}, "notes": ["The onsets share the error of HSE06's gap. In our tests on 56 compounds of Tl, Pb or Bi, HSE06 without spin–orbit coupling missed the measured gap by 0.5 eV on average, and was usually too wide.", "Coordinates of k are in the reciprocal axes of the conventional cell.", "The remaining notes are on the crystal's structure and ground state.", "The gap in r²SCAN is typically 20 to 30% too narrow, by our tests.", "With spin–orbit coupling a gap in r²SCAN is usually too narrow, so it needn't be nearer the real one than the gap without."], "caution": "Some of these results are doubtful; see the notes after them.", "structure": {"cell": {"a": 7.423, "c": 10.276}, "sites": [["K", "4e", 0, 0, 0.1729], ["Pb", "2c", 0, 0.5, 0.25], ["P", "8g", 0.1577, 0.2214, 0.5351], ["O", "8g", 0.0557, 0.8019, 0.562], ["O", "8g", 0.1105, 0.6959, 0.0381], ["O", "8g", 0.1919, 0.7578, 0.3348]], "relaxed_in": "r²SCAN", "starting_structure": "a calculated one from the Materials Cloud three-dimensional crystals database, as copied in the data set Massive Atomic Diversity"}, "values": {"refractive_index_at_long_wavelengths": 1.63, "electronic_permittivity": 2.66, "refractive_index_at_589_nm": 1.65, "refractive_index_at_589_nm_by_polarisation": {"across c": 1.64, "along c": 1.66}, "birefringence_at_long_wavelengths": 0.02, "birefringence_at_589_nm": 0.021, "abbe_number": 55, "onset_of_direct_absorption_at_1_per_μm_eV": 6.82, "onset_above_band_gap_eV": 0.17, "onset_of_direct_absorption_at_10_per_μm_eV": 6.83, "direct_absorption_at_589_nm_per_μm": 0, "efficiency_of_an_ideal_solar_cell_0.5_μm_thick_by_direct_absorption_percent": 0.0}, "ground_state": {"method": "r²SCAN", "program": "dft", "energy_above_hull_meV_per_atom": 0, "magnetic_order": "none"}, "notes_on_the_results": {"notes": ["Every transition is moved up by 0.84 eV, which makes the least direct gap 6.82 eV, as in HSE06. The band gap in HSE06 is 6.65 eV, and without phonons nothing is absorbed between the two.", "The transition across r²SCAN's least direct gap, at a point near k = (0.13, 0.04, 1), is allowed: its Kane energy 2|p|²/m is 2.13 eV, as a mean over polarisations. Another strong transition lies only 0.08 eV higher, and isn't counted.", "Up to 14 eV, the mean ε₂, smoothed, has 5 peaks, of which the lowest in energy and the most prominent are 2.6 at 7.0 eV, 1.9 at 7.7 eV, 2.3 at 8.6 eV and 3.2 at 11.2 eV.", "Spin–orbit coupling, which is left out, narrows the least direct gap by 1.15 eV, and may move the onsets by as much.", "The remaining notes are on the crystal's structure and ground state.", "Learned potentials relaxed some other structures of this formula and put them higher, and DFT didn't calculate them, so one may still be lower."]}, "run_times": {"this_property": ["HSE06 single point with band energies (19 atoms, 16 k-points, bands at 3 k-points): 21 s on 16 vCPUs (AMD EPYC).", "r²SCAN single point with independent-particle optics, 2 runs (19 atoms, 4×4×4 k-mesh): 16 s (1 k-point for the optics, 41 empty bands) and 3.7 min (64 empty bands) on 4 vCPUs (AMD EPYC).", "Together these used 22 vCPU-minutes."]}}